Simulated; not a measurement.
{"fragment": "CH4", "formula": "CH4", "face": "CoSi₂(111)", "about": "Part of a network of reactions for the thermal atomic layer deposition of CoSi2 on itself. The slab was cut from the crystal at rev-vdW-DF2's lattice (a = 5.349 Å), and is 10.7 Å thick, with its lowest 50% of atoms held and Si outermost. In rev-vdW-DF2 it had the lowest surface energy of 18 endings of 9 low-index faces that aren't polar, each in its smallest cell, at chemical potentials midway between those of the film's equilibria with its two neighbouring solids. In rev-vdW-DF2's tests of this slab with Cl, CO and an adatom, a finer k-mesh than the energies' moved an energy of adsorption by up to 0.02 eV (1.6%), a wider cell (where the site was the same) by 0.01 eV (1.2%), and more held layers by 0.09 eV (7.5%), where the percentages are of those energies' mean size.", "method": "Plane-wave PAW DFT. rev-vdW-DF2 made the structures and vibrations, from starts that learned potentials proposed, and r²SCAN+rVV10, optB88-vdW and RPBE are single points on those structures. optB88-vdW is close kin to rev-vdW-DF2, so their agreement shows little, and RPBE has no dispersion, so it binds large fragments too weakly. A star marks what is adsorbed. Each fragment is alone in its cell on a clean face, where a film that grows is crowded and rough. Energies are electronic, with no zero-point energy unless they say so. The slab is Co36Si72, with its lowest 54 atoms held, in a cell of 1.12 nm² by 27.5 Å, with a dipole correction. Its k-mesh is 2×2 shifted for structures and 3×3 shifted for energies, which are extrapolated from a Gaussian smearing of 0.2 eV. Each energy had a search for lower electronic states. rev-vdW-DF2's also tested for a magnet, and the other methods have spin only where it found one. Free molecules and solids were relaxed in rev-vdW-DF2 too, in cells and meshes of their own, and each method has one cutoff for them and the slab. Atoms count as bonded within 1.22 times the sum of their covalent radii plus 0.1 Å, and hollows of different stacking aren't told apart. Wavenumbers are with the slab held still, so by the reduced mass the stretch of a bond to one of its atoms is too low, by up to about half where that atom is much the lighter.", "search": "The learned potential PET-MAD relaxed 32 starts, which were made by docking it at random sites. It then tried 16 changes to the lowest. Another learned potential relaxed 96 more starts. DFT relaxed 5 of the proposed structures.", "known_errors": ["Against 9 binding energies of H, O and small molecules on Ru, Rh and Ir, derived from measurements, the mean absolute error was 0.33 eV (29% of the mean size) in rev-vdW-DF2, 0.49 (43%) in r²SCAN+rVV10, 0.33 (29%) in optB88-vdW and 0.29 (25%) in RPBE. In rev-vdW-DF2, all of them were too strong. RPBE's error is mostly that of NH₃ and two alkanes, which it binds too weakly or not at all. In rev-vdW-DF2, 7 differences between them of over 0.2 eV (0.61 on average) were 25% off, and 100% had the right sign. So rev-vdW-DF2 missed our pass mark (0.2 eV and 25%, with differences under 50% off and 85% right in sign). Trends between faces are barely tested. No measured case had a halogen, a precursor or a large ligand, or was on Mo or a compound.", "A random 75 early fragments were searched again, about three times as hard and from another seed. In rev-vdW-DF2 that found a state over 0.1 eV lower (3% of a mean formation energy) in 6 of them, by at most 0.8 eV. The larger ones among them had had about 50 to 65 starts on PET-MAD, where later ones have 112."], "adsorption_energy_eV": {"reaction": "CH4(g) → CH4*", "rev-vdW-DF2": -0.12, "r²SCAN+rVV10": -0.12, "optB88-vdW": -0.16, "RPBE": 0.05, "range": "0.21 eV, 187% of their mean size (0.04 eV without RPBE)", "signs": "differ, but only by RPBE's"}, "desorption": {"about": "Whole, by detailed balance with an ideal gas, assuming that every collision sticks with no barrier, on 15 sites a nm². It may react sooner. The adsorbate's atoms vibrate harmonically on a rigid slab, with imaginary modes and those under 50 cm⁻¹ raised to that, which understates the entropy of what is loosely bound.", "°C": [200, 300, 400], "rev-vdW-DF2_zero_point_change_on_adsorbing_eV": 0.02, "free_energy_of_adsorption_at_10_Pa_eV": {"rev-vdW-DF2": [0.64, 0.78, 0.92], "r²SCAN+rVV10": [0.63, 0.77, 0.91], "optB88-vdW": [0.6, 0.74, 0.88]}, "log10_rate_constant_per_s": {"rev-vdW-DF2": [11.1, 11.1, 11.1], "r²SCAN+rVV10": [11.0, 11.1, 11.1], "optB88-vdW": [10.7, 10.8, 10.8], "range": [0.4, 0.3, 0.3]}, "unbound_at_this_structure_or_too_weakly_bound_for_a_rate_in": ["RPBE"]}, "in_rev-vdW-DF2": {"bonded": "no bond to the slab", "bonds_to_the_slab_Å": "none, and the nearest contact is 3.42 Å", "own_bonds_Å": {"C1–H2": 1.1, "C1–H3": 1.1, "C1–H4": 1.1, "C1–H5": 1.1}, "bader_charge_e": -0.02, "bader_charges_e": {"C1": -0.01, "H2": 0.0, "H3": -0.01, "H4": -0.0, "H5": -0.0}, "work_function_eV": {"clean": 5.15, "with_it": 5.12}, "largest_move_of_a_slab_atom_Å": 0.0, "wavenumbers_cm-1": "22i 36 50 52 61 69 1283 1288 1290 1503 1505 2940 3044 3052 3057", "structure_Å": "C1 0.00 0.00 3.46; H2 -0.03 0.31 4.51; H3 -0.02 0.89 2.81; H4 0.92 -0.57 3.27; H5 -0.87 -0.63 3.24"}, "run_times": ["a search for a fragment's poses with the learned potential PET-MAD (113 atoms): 189 s on 16 vCPUs (AMD EPYC).", "relaxations with a learned potential, and not DFT (113 atoms): 5 s on one shared H100.", "rev-vdW-DF2 relaxation of a slab, 6 runs (108 to 113 atoms): 32 to 241 s each on 16 vCPUs (AMD EPYC).", "rev-vdW-DF2 single point on a slab, with a search for lower electronic states, 3 runs (108 to 113 atoms): 19 to 512 s each on 16 vCPUs (AMD EPYC).", "r²SCAN+rVV10 single point on a slab, with a search for lower electronic states, 2 runs (108 to 113 atoms): 115 to 238 s each on 16 vCPUs (AMD EPYC).", "optB88-vdW single point on a slab, with a search for lower electronic states, 2 runs (108 to 113 atoms): 45 to 71 s each on 16 vCPUs (AMD EPYC).", "RPBE single point on a slab, with a search for lower electronic states, 2 runs (108 to 113 atoms): 34 to 58 s each on 16 vCPUs (AMD EPYC).", "rev-vdW-DF2 force constants of an adsorbate by finite differences in the DFT code (113 atoms): 825 s on 16 vCPUs (AMD EPYC)."]}